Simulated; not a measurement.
{"what": "The least recoil energy that knocks HfF off a surface, as in sputtering and in the ion step of plasma atomic layer etching", "surface": "a rearranged form of amorphous HfO₂ with F, then modified (O replaced by 2 F: 2 in the cell, or 1.7 per nm²)", "kick": "It's given to the group HfF, led by its Hf, with ligands that it shared with its neighbours, along the outward normal. All its atoms get the same velocity, whereas a real collision usually hits one. Of a recoil of the Hf alone, only 90% would be the motion of the group as a whole, so its threshold could be quite different.", "series": "Other records change the material, its ending, the modifier, its coverage, the kicked atoms or the angle.", "method": "Born–Oppenheimer molecular dynamics in plane-wave PAW DFT, with r²SCAN in VASP, a cutoff of 400 eV and no dipole correction. It has Γ alone, Gaussian smearing of 0.08 eV, whose free energy it follows, and the PAW files F, H, Hf_pv and O.", "search": "The kicked atoms are given one common velocity, and the rest start still, at 0 K. Velocity Verlet moves them on VASP's forces, with no thermostat and a time step that keeps each move under about 0.1 Å. As bonds stretch, the electrons are solved again from spin-polarised starts, and a lower state is taken. A trial near the threshold then goes back to about where that state became the lower. The energy that it still gains is added to the outward motion of the kicked atoms and their ligands. A trial ends once the leading atom has turned back, or has come clear, with whatever it carries, by 2.5 Å more than the covalent radii's sum and at least 4 Å, or by 0.8 Å less once it's over the whole slab and pulled by under 0.2 eV/Å. One that does neither in 1.6 ps or 700 steps, or that nears the slab's next image, counts as not leaving. One that is clear counts as leaving if it has energy to spare. That is its kinetic energy along the normal, less the binding that remains and the numerical drift of the total energy, of which a hot molecule, or one with atoms that weren't kicked, is charged only its rise's share. The binding comes from the slab and the fragment calculated apart, each neutral and as it stands. Kicks are tried until one that takes it off and one that doesn't lie within 6%. That assumes that a stronger kick never does less, which can fail where the atom runs into others or can take them with it. Where that seemed likely, a weaker kick was tried too.", "limits": "This is one site and one direction, and counts only the first flight. What leaves is taken to be neutral, and the electrons stay in their lowest state that was found. Their total spin is free to change, which a real flight may be too quick for, and would then cost more. There are no vibrations, which would spread the threshold, and no spin–orbit coupling, which would lower it for a heavy open-shell atom. It isn't the ion energy at which sputtering begins, since an ion passes on only part of its energy, and that has to be turned outwards.", "check_against_measurements": "Three thresholds in r²SCAN were checked against electron-beam damage. A threshold's largest part is the energy to free an atom, which was checked by 24 elements' cohesive energies, without zero-point or spin–orbit terms. In r²SCAN those are a mean of 0.36 eV (6%) off, and the differences between elements 0.51 eV (25%), of which 94% have the right sign. The three thresholds meet the marks that were set beforehand, and those differences miss theirs, of 20%. Neither check has a surface of this sort, so it's unchecked.", "slab": "Hf₂₈F₁₂H₆O₅₃, over 119 Å². The slab was cut from a glass that the learned potential PET-MAD-S 1.6 quenched from the melt, and that r²SCAN+rVV10 relaxed to zero stress. Its lower part is held, and carries three split water molecules. That potential placed the water, and annealed the slab, and r²SCAN+rVV10 then chose among several forms. The top's F atoms took the places of the hydroxyls from four split water molecules. This is one patch of 1.2 nm² of one glass, whose sites differ from each other and from other patches'. All that, and any count in its name, describes the surface as it was first made. A further search with nothing added, on learned potentials and then in DFT, found a rearranged form, which is the start here. Its energy against the first, in eV a cell, is -0.29 in r²SCAN+rVV10, -0.28 in RPBE and -0.23 in rev-vdW-DF2. Back bonds broken: 5 Hf–F and 4 Hf–O. New ones: 3 Hf–O and 4 Hf–F. A real surface needn't have this form. The modified layer is the lowest, in r²SCAN+rVV10 in our DFT code, of those that learned potentials proposed after 6,585 trial structures. A plasma leaves a layer that is less ordered, and often thicker. Its lattice is r²SCAN+rVV10's, from our DFT code. Its free atoms were relaxed in r²SCAN in VASP, to a largest force of 0.04 eV/Å.", "threshold_in_r²SCAN": {"eV": 13.1, "between_eV": [12.91, 13.33], "found": "as the middle of those two kicks, to within 1.6%", "the_Hf_leaves_just_above_it_as": "HfF₄"}, "the_kicked_atoms": {"about": "In r²SCAN, before the kick. Bonds are judged by distance, up to 1.25 times the covalent radii's sum, but none is counted between a compound's cations, and only one for an H on a non-metal. Bader's charges scatter by about 0.1 e between like atoms.", "kicked_mass_Da": 197.5, "depth_of_the_Hf_under_the_highest_atom_Å": 3.18, "bonds_to_the_rest_Å": {"Hf–O": [1.99, 2.1, 2.17], "Hf–F": [2.09, 2.16, 2.18], "F–Hf": [2.13]}, "bonds_within_the_group_Å": {"Hf–F": [2.06]}, "Bader_charges_e": {"the_kicked_Hf": 2.72, "the_whole_group": 2.0, "mean_of_the_atoms_that_hold_it": {"F": -0.75, "Hf": 2.79, "O": -1.3}}, "the_slab's_gap_on_these_k_points_eV": 4.38}, "frozen_removal_energy": {"about": "The energy to take the kicked atoms far away with every atom frozen, theirs and the slab's, as single points on the r²SCAN structure. The slab and the free atoms are each neutral, and each the lowest that a few starting spins led to. The other methods start from r²SCAN's electronic states, and only rVV10 has long-range dispersion. Nothing relaxes, so it's more than a desorption energy.", "eV": {"r²SCAN": 21.75, "r²SCAN+rVV10": 22.15, "PBEsol": 21.27, "RPBE": 18.74, "HSE06": 21.77}, "the_methods": "agree that it costs energy", "spread_eV": 3.41, "spread_%_of_r²SCAN's": 15.7, "moments_in_r²SCAN_μB": {"free HfF": 1, "the slab that is left": 3.0}}, "trials_in_r²SCAN": [{"kick_eV": 10.97, "outcome": "the Hf turned back", "after_fs": 245, "steps_calculated": 86, "highest_rise_of_the_group's_centre_Å": 2.64, "drift_of_the_total_energy_%_of_the_kick": 5.1}, {"kick_eV": 12.91, "outcome": "the Hf turned back", "after_fs": 389, "steps_calculated": 134, "highest_rise_of_the_group's_centre_Å": 3.28, "drift_of_the_total_energy_%_of_the_kick": 8.1}, {"kick_eV": 13.33, "outcome": "HfF₄ leaves", "after_fs": 766, "steps_calculated": 260, "highest_rise_of_the_group's_centre_Å": 6.04, "binding_that_remains_eV": 0.02, "spare_eV": 0.02, "drift_of_the_total_energy_%_of_the_kick": 12.3}, {"kick_eV": 13.76, "outcome": "HfF₄ leaves", "after_fs": 687, "steps_calculated": 244, "highest_rise_of_the_group's_centre_Å": 6.47, "binding_that_remains_eV": 0.01, "spare_eV": 0.06, "drift_of_the_total_energy_%_of_the_kick": 12.2}, {"kick_eV": 14.67, "outcome": "HfF₄ leaves", "after_fs": 568, "steps_calculated": 199, "highest_rise_of_the_group's_centre_Å": 6.45, "binding_that_remains_eV": 0.03, "spare_eV": 0.46, "drift_of_the_total_energy_%_of_the_kick": 8.3}, {"kick_eV": 16.66, "outcome": "HfF₄ leaves", "after_fs": 377, "steps_calculated": 140, "highest_rise_of_the_group's_centre_Å": 5.93, "binding_that_remains_eV": -0.01, "spare_eV": 1.4, "drift_of_the_total_energy_%_of_the_kick": 5.7}, {"kick_eV": 21.51, "outcome": "HfF₄ leaves", "after_fs": 251, "steps_calculated": 107, "highest_rise_of_the_group's_centre_Å": 5.98, "binding_that_remains_eV": -0.07, "spare_eV": 4.33, "drift_of_the_total_energy_%_of_the_kick": 3.6}, {"kick_eV": 25.34, "outcome": "HfF₄ leaves", "after_fs": 227, "steps_calculated": 110, "highest_rise_of_the_group's_centre_Å": 5.87, "kinetic_energy_along_the_normal_eV": 5.04, "binding_that_remains_eV": -0.03, "spare_eV": 4.65, "drift_of_the_total_energy_%_of_the_kick": 2.8}, {"kick_eV": 30.76, "outcome": "HfF₃O leaves", "after_fs": 186, "steps_calculated": 104, "highest_rise_of_the_group's_centre_Å": 6.05, "kinetic_energy_along_the_normal_eV": 8.81, "binding_that_remains_eV": 1.28, "spare_eV": 7.18, "gained_by_changes_of_spin_state_eV": 0.01, "drift_of_the_total_energy_%_of_the_kick": 1.8}], "the_slowest_flight_that_left": {"about": "In r²SCAN, after the kick of 13.33 eV. The rise, the kinetic energy and the pull are along the normal, for the centre of mass of the kicked atoms with any ligands that hung on them, less any that have broken away. Their moment is that within the PAW spheres, which hold only part of it.", "columns": ["fs", "rise_Å", "kinetic_energy_eV", "the_cell's_potential_energy_eV", "pull_back_eV_per_Å", "moment_μB"], "rows": [[15.51, 0.54, 10.91, 2.13, 7.24, 0.0], [32.78, 1.05, 7.16, 4.61, 6.96, 0.0], [53.78, 1.54, 4.17, 6.27, 5.0, 0.0], [80.39, 2.01, 2.84, 7.07, 0.78, 0.0], [113.3, 2.5, 1.56, 7.06, 3.14, 0.0], [167.09, 3.01, 8.23, 0.67, 0.0], [284.08, 3.5, 0.01, 8.4, -0.59, 0.0], [466.17, 4.0, 0.23, 9.35, 0.12, 0.0], [543.72, 4.5, 0.49, 9.83, 1.71, 0.0], [624.72, 5.01, 0.48, 9.64, -2.95, 0.0], [693.71, 5.52, 0.77, 8.65, 2.25, 0.0], [759.71, 6.01, 0.44, 8.76, 3.45, 0.0]], "hardest_pull_eV_per_Å": 7.54, "at_a_rise_of_Å": 0.71, "as_HfF₄_comes_clear": {"angle_from_the_normal_deg": 53, "kinetic_energy_of_its_sideways_motion_eV": 0.83, "kinetic_energy_of_its_rotation_and_vibration_eV": 1.28, "kinetic_energy_of_the_slab_eV": 3.64, "largest_move_of_an_atom_of_the_slab_Å": 2.26}}, "tests_of_the_method": {"The frozen removal energy in r²SCAN on a shifted 2×2 mesh": {"eV": 21.76, "difference_eV": 0.0, "difference_%": 0.0}}, "structure": {"about": "In Å, with atoms counted from 0.", "cell": [[11.045, 0.0, 0.0], [-0.301, 10.819, 0.0], [0.0, 0.0, 26.6]], "symbols": ["O", "O", "O", "Hf", "Hf", "O", "O", "O", "Hf", "O", "Hf", "Hf", "O", "O", "O", "O", "O", "Hf", "O", "Hf", "Hf", "O", "O", "O", "O", "O", "O", "Hf", "O", "O", "Hf", "O", "Hf", "Hf", "O", "Hf", "O", "O", "O", "Hf", "O", "H", "H", "O", "H", "H", "O", "H", "H", "O", "Hf", "O", "O", "O", "O", "O", "Hf", "Hf", "O", "O", "Hf", "O", "O", "Hf", "O", "O", "O", "O", "Hf", "O", "Hf", "O", "Hf", "O", "O", "O", "O", "Hf", "F", "Hf", "F", "Hf", "Hf", "O", "F", "Hf", "O", "Hf", "F", "F", "F", "F", "O", "O", "F", "F", "F", "F", "F"], "positions": [[4.261, 1.958, 4.916], [9.528, 8.735, 4.066], [10.165, 4.413, 4.75], [1.026, 4.792, 4.981], [-0.088, 9.996, 4.558], [4.146, 7.474, 2.655], [6.901, 8.256, 4.61], [1.971, 3.436, 3.627], [3.057, 7.979, 4.209], [5.046, 4.194, 6.951], [2.333, 1.742, 4.914], [5.618, 2.347, 6.356], [9.872, 0.572, 5.287], [7.57, 2.533, 5.751], [1.544, 9.102, 3.87], [0.983, 5.385, 6.872], [2.018, 6.307, 4.3], [8.725, 8.243, 5.782], [9.403, 6.454, 6.39], [8.717, 4.309, 6.109], [5.617, 9.168, 6.042], [10.53, 9.066, 6.431], [4.279, 2.08, 8.061], [5.564, 0.263, 6.567], [1.72, 0.124, 5.932], [3.958, 7.954, 6.117], [6.887, 7.56, 6.973], [8.797, 1.012, 6.78], [7.66, 9.826, 6.836], [9.74, 2.813, 7.216], [-0.152, 6.857, 7.828], [7.726, 4.499, 7.956], [0.732, 10.249, 7.7], [0.517, 3.438, 7.92], [1.548, 3.061, 6.13], [6.206, 5.764, 7.69], [1.466, 8.172, 7.661], [6.846, 1.814, 8.203], [5.192, 9.052, 8.168], [3.387, 7.977, 8.179], [6.962, 5.309, 5.578], [6.879, 6.044, 4.958], [6.892, 8.544, 3.691], [1.034, 0.885, 3.479], [0.503, 1.544, 3.021], [2.618, 3.776, 3.006], [4.565, 9.685, 4.312], [4.377, 10.627, 4.22], [3.936, 6.808, 2.0], [4.176, 6.123, 8.343], [4.106, 3.965, 8.821], [9.343, 8.133, 8.701], [10.035, 0.155, 8.229], [10.325, 5.046, 8.606], [5.852, 4.412, 9.641], [2.814, 10.214, 8.586], [5.184, 0.31, 8.605], [7.311, 8.696, 8.764], [1.011, 1.485, 8.351], [3.909, 3.021, 10.967], [7.482, 3.121, 9.562], [-0.047, 3.128, 10.197], [0.337, 6.964, 9.933], [4.292, 4.933, 12.887], [6.747, 6.873, 9.451], [0.483, 9.871, 9.845], [4.49, 0.269, 10.529], [6.645, 10.51, 9.468], [10.784, 1.034, 9.985], [8.359, 4.419, 10.89], [10.219, 5.163, 10.57], [8.86, 1.678, 10.146], [2.353, 10.285, 10.704], [2.126, 3.958, 9.161], [6.575, 1.963, 11.003], [7.877, 8.937, 10.772], [2.847, 8.092, 10.166], [9.876, 8.568, 10.659], [6.22, 4.497, 12.387], [7.162, 6.077, 11.291], [4.811, 2.92, 13.546], [7.89, 0.177, 11.122], [4.929, 1.605, 11.994], [1.617, 1.285, 11.046], [6.508, 0.168, 12.671], [1.841, 3.349, 11.082], [9.101, 6.733, 11.141], [1.773, 7.031, 11.459], [2.832, 6.469, 13.14], [3.473, 0.423, 12.731], [5.117, 6.519, 11.841], [4.686, 5.405, 14.643], [0.803, 5.1, 11.707], [9.902, -0.262, 11.386], [3.143, 5.4, 10.999], [2.557, 3.797, 13.026], [2.145, 8.993, 12.273], [11.102, 7.934, 12.249], [7.334, 6.885, 13.016]], "held_atoms": [0, 1, 2, 3, 4, 5, 6, 7, 8, 9, 10, 11, 12, 13, 14, 15, 16, 17, 18, 19, 20, 21, 22, 23, 24, 25, 26, 27, 28, 29, 30, 31, 32, 33, 34, 35, 36, 37, 38, 39, 40, 41, 42, 43, 44, 45, 46, 47, 48], "kicked_atoms": [87, 88], "direction_of_the_kick": [0, 0, 1], "moves_of_over_0.2_Å_by_the_end_of_the_trial_at_13.33_eV": {"O 54": [-0.1, -0.26, -0.11], "O 59": [-0.04, 0.2, 0.45], "O 62": [-0.24, -0.08, -0.03], "Hf 63": [-0.13, -0.46, 0.17], "O 66": [0.21, 0.02, 0.0], "O 69": [-0.17, 0.45, -0.23], "Hf 72": [0.22, -0.1, -0.12], "O 73": [-0.03, 0.03, 0.2], "O 74": [0.11, 0.16, 0.31], "O 75": [-0.18, -0.31, 0.04], "O 76": [0.27, 0.28, -0.08], "Hf 77": [0.11, -0.17, -0.15], "F 78": [-0.19, 0.55, 0.05], "Hf 79": [0.06, 0.63, 0.11], "F 80": [-0.13, -0.46, 0.3], "O 86": [0.14, 0.21, 0.55], "Hf 87": [-2.98, -3.89, 6.16], "F 88": [-3.95, -1.51, 4.97], "F 89": [0.17, -0.48, -0.3], "F 90": [-2.09, -0.74, 0.42], "F 91": [-0.37, 0.05, 0.08], "O 92": [-0.24, -0.47, 0.21], "O 93": [-0.05, -0.24, -0.26], "F 94": [-3.76, -2.29, 4.78], "F 95": [-0.14, -0.31, 0.41], "F 96": [-5.27, -6.29, 5.18], "F 97": [-0.51, -5.82, 6.77], "F 98": [-1.65, 0.53, -0.8]}}, "run_times": ["r²SCAN relaxation in VASP (99 atoms): 799 s on 16 vCPUs (AMD EPYC).", "single point in VASP (r²SCAN), 11 runs (94 to 99 atoms): 208 to 2,411 s each on 16 vCPUs (AMD EPYC, Intel Xeon).", "single points of a free atom or molecule in VASP, in several spin states (r²SCAN), 8 runs (2 to 5 atoms): 115 to 642 s each on 16 vCPUs (AMD EPYC, Intel Xeon).", "a leg of a r²SCAN trajectory in VASP, 41 runs (99 atoms): 421 to 5,609 s each on 16 vCPUs (AMD EPYC, Intel Xeon).", "single points in VASP (r²SCAN, r²SCAN+rVV10, PBEsol, RPBE), 2 runs (97 to 99 atoms): 363 to 1,193 s each on 16 vCPUs (AMD EPYC).", "single points of a free atom or molecule in VASP, in several spin states (r²SCAN, r²SCAN+rVV10, PBEsol, RPBE) (2 atoms): 208 s on 16 vCPUs (AMD EPYC).", "r²SCAN single point in VASP, with Bader's charges by critic2 (99 atoms): 219 s on 16 vCPUs (Intel Xeon).", "single points in VASP (r²SCAN, HSE06), 2 runs (97 to 99 atoms): 912 to 3,400 s each on 16 vCPUs (AMD EPYC).", "single points of a free atom or molecule in VASP, in several spin states (r²SCAN, HSE06) (2 atoms): 185 s on 16 vCPUs (AMD EPYC)."]}